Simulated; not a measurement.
{"formula": "CuAlO2", "space_group": "P6_3/mmc", "property": "vacancy", "of": {"defect": "Al vacancy", "ends_as": "Cu on Al's site, 4.3 Å from a vacancy of Cu", "charge": 0}, "method": {"name": "r²SCAN supercell, relaxed in a fixed cell", "program": "dft", "known_error": "In 25 pure metals the vacancy's energy was 0.3 eV from the measured one on average and up to 1.1 eV off, and five vacancies other than O's in compounds with a gap were 0.2 to 1.1 eV too low; no alloy or metallic compound was checked, and of magnetic compounds only two oxides, whose O vacancies were 0.3 and 0.9 eV too high."}, "notes": ["It is in a supercell of 128 atoms that repeats every 11.3 Å.", "In the compound the chemical potential of Al is at most its element's, and wherever it is lower, the vacancy costs less by as much.", "Only the neutral defect was calculated, though in a crystal with a gap a charged one may cost less.", "The remaining notes are on the crystal's structure and ground state.", "r²SCAN puts Cu's and Ag's filled d levels too high, so such a compound's gap is typically 0.8 to 1.5 eV too narrow, and can close."], "caution": "Some of these results are doubtful; see the notes after them.", "structure": {"cell": {"a": 2.845, "c": 11.295}, "sites": [["Cu", "2c", "1/3", "2/3", 0.25], ["Al", "2a", 0, 0, 0], ["O", "4f", "1/3", "2/3", 0.0853]], "relaxed_in": "r²SCAN", "starting_structure": "a measured one from the Crystallography Open Database"}, "values": {"formation_energy_with_its_atom_put_in_its_element_eV": 7.65, "the_same_with_no_atom_moved_eV": 11.18, "element_as": "fcc Al (space group Fm-3m)", "change_of_net_moment_muB": null}, "ground_state": {"method": "r²SCAN", "program": "dft", "energy_above_hull_meV_per_atom": 0, "magnetic_order": "none"}, "notes_on_the_results": {"notes": ["Relaxing moves the nearest atoms: 6 O by 0.09 Å outwards on average. One Cu atom moves into the empty site and leaves its own, so the defect is an antisite, 4.3 Å from a vacancy of Cu. The distances that shorten by 0.4 Å or more, to under 3.6 Å, are 1 Cu–O from 4.13 to 1.98 Å, 1 Cu–O from 5.27 to 1.99 Å, 2 Cu–O from 3.40 to 2.00 Å, 2 Cu–O from 5.76 to 2.00 Å, 2 Al–Cu from 5.18 to 2.85 Å, 2 Al–Cu from 3.27 to 2.85 Å and 11 more, which may include new bonds.", "Its spin is partly on one atom and partly spread over many, and no run began with those parts opposed, so its moment is unsure. The crystal's gap in r²SCAN is 2.26 eV, and the vacancy leaves 2.0 empty states in it, about 0.5 eV above the valence band, and 1.0 empty states about 0.1 eV above the valence band.", "Many real oxides, nitrides and halides trap a hole on one or two anions beside a cation's vacancy, and a functional without exact exchange tends to spread it. So such a vacancy's empty levels may lie much deeper in the gap, and nothing here shows that it is a shallow acceptor.", "A learned potential (PET-OMat) gave DFT its first guess, and found no other low minimum by pushing the atoms around this vacancy. Three further starting structures for DFT had a new bond between two of the vacancy's anions. Those gave no clearly lower form. The potential also relaxed nearby atoms of other elements into the empty site. Only its lowest result was a further starting structure for DFT, with one Cu moved in from 4.3 Å away, though the nearest Cu lies at 3.3 Å. That led to the lowest form. No run began with a new bond between the anions around the site that the Cu left, which might lower the form with the moved Cu. A form with the site still empty could persist behind a barrier, which wasn't calculated. Such a search can miss a still lower form. Also relaxed: the same site from its first guess, 1.27 eV higher (its largest move is O's 0.20 Å)."]}, "run_times": {"this_property": ["The learned potential PET-OMat, relaxations of a supercell with a vacancy (127 atoms, 1 defect position): 86 s on 16 vCPUs (AMD EPYC).", "r²SCAN relaxation in a fixed cell, 11 runs (2×2×2 k-mesh): from 36 s (127 atoms, 5 steps) to 2.8 min (128 atoms, 6 steps) on 16 vCPUs, summing to 20 min.", "r²SCAN single point, 19 runs (127 atoms, spin-polarised): from 52 s (2×2×2 k-mesh) to 4.7 min (3×3×3 k-mesh) on 16 vCPUs, summing to 31 min.", "r²SCAN single point, 7 runs: from 3 s (8 atoms, 128 k-points) to 7.2 min (127 atoms, 2×2×2 k-mesh, spin-polarised) on 4 vCPUs, summing to 22 min.", "Together these used 15 vCPU-hours.", "Its runs, timed or not, include those on the perfect crystal, but not any shared ones behind its element's energy.", "Besides those, the learned potential PET-OMat, relaxations with an atom of another element moved into the empty site: 21 min on 16 vCPUs (AMD EPYC), for 64 vacancies at once."]}}